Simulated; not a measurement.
{"formula": "Cs2Li2ZnF6", "space_group": "R-3m", "property": "effective masses", "method": {"name": "r²SCAN without spin–orbit coupling or phonons, as the bare bands' conductivity masses, averaged over each edge's carriers at 300 K", "program": "The DFT code and BoltzTraP2 26.3.1", "known_error": "We have no test on bands as narrow as its holes', whose masses depend strongly on the functional, and whose real carriers often hop as small polarons, while in our tests the electrons' masses of 12 semiconductors were 8% off HSE06's."}, "notes": ["A carrier's mass is the harmonic mean over directions.", "The distance to the next band is the least at one k-point, among the states within 0.1 eV of the edge.", "Coordinates of k are in the reciprocal axes of the conventional cell.", "The remaining notes are on the crystal's structure and ground state.", "The gap of a halide in r²SCAN is typically 25 to 35% too narrow, by our tests."], "values": {"electron_mass_mₑ": 0.54, "electron_masses_by_direction_mₑ": {"in the ab plane": 0.55, "along c": 0.51}, "electron_density_of_states_mass_mₑ": 0.53, "effective_density_of_conduction_states_at_300_K_per_cm3": 9.8e+18, "conduction_bottom_at": "Γ", "distance_to_the_next_conduction_band_eV": 2.04, "hole_mass_mₑ": 18, "hole_masses_by_direction_mₑ": {"in the ab plane": 20, "along c": 15}, "hole_density_of_states_mass_mₑ": 31, "effective_density_of_valence_states_at_300_K_per_cm3": 4.3e+21, "valence_top_at": "zone-boundary point k = (0, 0.5, 1)", "distance_to_the_next_valence_band_eV": 0.0}, "structure": {"cell": {"a": 5.973, "c": 17.138}, "sites": [["Cs", "6c", 0, 0, 0.2232], ["Li", "6c", 0, 0, 0.4059], ["Zn", "3a", 0, 0, 0], ["F", "18h", 0.1616, 0.8384, 0.0698]], "relaxed_in": "r²SCAN", "starting_structure": "a calculated one from the Alexandria database"}, "ground_state": {"method": "r²SCAN", "program": "dft", "energy_above_hull_meV_per_atom": 64, "magnetic_order": "none"}, "notes_on_the_results": {"notes": ["The valence band comes within 0.02 eV of its top at Γ too.", "The remaining notes are on the crystal's structure and ground state.", "The crystal's relaxation began in space group C2/m with 11 atoms in the primitive cell, and ended within 0.03 Å of the higher symmetry of space group R-3m."]}, "run_times": {"this_property": ["r²SCAN single point with band energies (11 atoms, 60 k-points, bands at 86 k-points): 20 s on 4 vCPUs (Intel Xeon).", "r²SCAN single point with band energies, 4 runs (11 atoms, 60 k-points): from 8 s (bands at 133 k-points) to 19 s (bands at 320 k-points) on 16 vCPUs (Intel Xeon), summing to 47 s.", "BoltzTraP2, band interpolation and Boltzmann transport (11 atoms, 3 bands, 480 irreducible k-points): 5 s on 4 vCPUs (AMD EPYC).", "Together these used 14 vCPU-minutes."]}}